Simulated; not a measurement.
{"formula": "Y6Te2Se", "space_group": "C2/m", "property": "optical response and colour of a metal", "method": {"name": "r²SCAN+rVV10", "program": "dft", "known_error": "In our tests on 21 metals, its reflectance near 633 nm missed the measured one by 4 percentage points in the median, but by 19 to 28 in copper, TiN and AuAl₂, and in an earlier test by 38 in VN."}, "notes": ["The spectrum is that of independent particles, without local fields or spin–orbit coupling. The free electrons' damping isn't calculated, but taken as 0.1 eV. The transitions between bands are smeared by 0.1 eV, and their lifetimes, which would smooth peaks and dips, are left out.", "A reflectance is a flat surface's at normal incidence, and the colour is that of its mirror reflection in daylight. They and ε are means over polarisations. The film is free-standing and has that mean ε, and the sunlight is AM1.5G. The sphere is far smaller than the wavelength, and a value for a range is a mean over photon energy.", "The lowest plasmon is taken as the first energy at which ε₁ rises through zero with an ε₂ under 2, or under 5 if that zero is sharp. The strongest peak of energy loss can lie far higher. Over 8 eV ε₁ often grazes zero, so the plasmon can be many eV wide, and another zero could have counted. Its energy hasn't been tested against measurement."], "structure": {"cell": {"a": 12.464, "b": 4.063, "c": 9.943, "beta": 92.91}, "sites": [["Y", "4i", 0.0551, 0, 0.2777], ["Y", "4i", 0.3574, 0, 0.0609], ["Y", "4i", 0.3606, 0, 0.4528], ["Te", "4i", 0.2534, 0, 0.7511], ["Se", "2a", 0, 0, 0]], "relaxed_in": "r²SCAN+rVV10", "starting_structure": "a calculated one from the Alexandria database"}, "values": {"unscreened_plasma_energy_of_free_electrons_eV": 2.11, "least_unscreened_plasma_energy_over_polarisations_eV": 1.47, "polarisation_of_plasmon_and_onset": "in the direction in which the crystal conducts best", "lowest_plasmon_eV": 14.43, "interband_onset_eV": null, "reflectance_percent": {"450 nm": 38, "550 nm": 46, "633 nm": 49, "650 nm": 49}, "permittivity_at_633_nm": {"ε1": 0.0, "ε2": 14}, "interband_ε2": {"0.5 eV": 43, "0.75 eV": 37, "1 eV": 23, "1.25 eV": 19, "1.5 eV": 17, "2 eV": 14, "3 eV": 6.7, "5 eV": 7.2}, "plasmonic_quality_−ε1/ε2_at_633_nm": 0.0, "colour_CIELAB": {"L*": 74, "a*": -1, "b*": 9, "C*": 9}, "sunlight_absorbed_by_an_opaque_piece_percent": 51, "daylight_through_a_10_nm_film_percent": 36, "width_of_hyperbolic_range_eV": 0.0, "absorption_of_a_small_sphere_in_water_um2_per_um3": {"400 to 700 nm": 23, "700 to 1350 nm": 7.3}, "mean_interband_ε2_from_800_to_2500_nm": 27}, "ground_state": {"method": "r²SCAN+rVV10", "program": "dft", "energy_above_hull_meV_per_atom": 34, "magnetic_order": "none"}, "notes_on_the_results": {"notes": ["The free electrons' plasma energy is 2.11 eV (2.6 along b, 2.1 at 10° from a and 1.5 nearly perpendicular to the ab plane). The plasmon is given for light polarised in the direction in which the crystal conducts best. That polarisation's ε₁ first rises through zero at 0.60 eV, but with an ε₂ of 32 that is too damped to count as a plasmon. The lowest zero that is sharp, or has little loss, is the plasmon at 14.43 eV.", "Up to 8 eV, the mean ε₂ of the transitions between bands has a local peak of 7.8 at 4.6 eV. For light polarised in the direction in which the crystal conducts best, the ε₂ of the transitions between bands is already over 1 at 0.3 eV, the lowest energy that is looked at, so no onset is given. A clear window, in which it stays under 1 just above the plasmon, is looked for only where the plasmon lies under 5 eV.", "At 633 nm, by axis, ε is −1.8 + 13i along b, −1.5 + 15i at 19° from a and 3.3 + 15i at 22° from c. Depending on the polarisation, the reflectance runs from 46 to 50%, a contrast of 4 points.", "The absorption of a small sphere of it in water has no strong, clear peak between 0.5 and 5 eV, but rises to 55 μm² per μm³ by 5 eV. The sphere's plasmon needs ε₁ near −3.5 and a small ε₂.", "From 0.3 eV, the lowest energy that is looked at, to 3.11 eV, ε₁ is negative for one polarisation and positive for another, and that is the widest of several such stretches. But to count as hyperbolic it has to be larger in size than ε₂ in both, and no such range is 0.05 eV wide. Within that stretch it comes nearest at 0.30 eV, where ε is −31 + 69i along b and 25 + 59i nearly perpendicular to the ab plane."]}, "run_times": {"this_property": ["r²SCAN+rVV10 single point with independent-particle optics (9 atoms, 288 k-points, 144-point k-mesh for the optics, 157 bands, k·p interpolation between the k-points): 47 s on 16 vCPUs (AMD EPYC)."]}}